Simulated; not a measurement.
{"formula": "Ba4O3F2", "space_group": "C2/m", "property": "relaxed structure and formation energy", "method": {"name": "r²SCAN", "program": "dft", "known_error": "On oxides and halides in our tests, it missed measured formation enthalpies by 0.07 eV per atom and volumes by 1% on average. Its competing phases and elements may have used any of our builds. Put on one zero, their energies agreed within 0.13 meV per atom in nine of ten, but about one magnetic run in fifty ended in another state."}, "notes": ["A learned potential took the relaxation's first steps, and DFT finished it. No distortion of lower symmetry was looked for, except any that an order of spins or orbitals brings, so the crystal may be unstable against one.", "The hull is built from a list of measured and predicted phases of these elements, in the same method. Most of those were relaxed by a learned potential and then loosely by DFT, which in a few left the potential's cell as it was.", "A label such as Ba1 counts that element's sites, in the structure's order.", "The formation energy is relative to bcc Ba, O₂ molecules and F₂ molecules.", "Our list of phases has no other structure of this formula, so none was compared.", "The gap in r²SCAN is typically 20 to 30% too narrow, by our tests."], "values": {"formation_energy_eV_per_atom": -3.174, "energy_above_hull_meV_per_atom": 60, "cohesive_energy_eV_per_atom": 5.22, "band_gap_eV": 3.28, "gap_is_direct": false, "least_direct_gap_eV": 3.52, "density_g_per_cm3": 5.0, "volume_Å3_per_atom": 23.44, "magnetic_order": "none", "dimensions_of_bonding": 3, "is_polar": false, "nearest_neighbours_Å": {"Ba–O": 2.59, "Ba–F": 2.67}, "neighbours": {"Ba1": "3 O (2 at 2.60 and 1 at 2.82 Å) and 3 F (1 at 2.67 and 2 at 2.71 Å) [BaO₃F₃ octahedron, angles 73 to 113°]", "Ba2": "5 O (1 at 2.59, 2 at 2.79 and 2 at 2.80 Å) and 1 F at 2.68 Å [BaO₅F octahedron, angles 84 to 103°]", "O1": "6 Ba (4 at 2.80 and 2 at 2.82 Å)", "O2": "5 Ba (1 at 2.59, 2 at 2.60 and 2 at 2.79 Å)", "F": "4 Ba (1 at 2.67, 1 at 2.68 and 2 at 2.71 Å)"}, "shortest_distances_of_other_pairs_Å": {"Ba–Ba": 3.68}, "lowest_mixture_of_other_formulas": [{"formula": "BaO", "space_group": "Fm-3m", "share_of_atoms": 0.667, "formation_energy_eV_per_atom": -2.759, "structure_is_from": "the Materials Project"}, {"formula": "BaF2", "space_group": "Fm-3m", "share_of_atoms": 0.333, "formation_energy_eV_per_atom": -4.183, "structure_is_from": "the Materials Project"}], "energy_above_that_mixture_meV_per_atom": 60}, "structure": {"cell": {"a": 13.149, "b": 3.882, "c": 9.948, "beta": 123.81}, "sites": [["Ba", "4i", 0.2326, 0, 0.2945], ["Ba", "4i", 0.4108, 0, 0.1117], ["O", "2a", 0, 0, 0], ["O", "4i", 0.2096, 0, 0.8254], ["F", "4i", 0.3627, 0, 0.6178]], "relaxed_in": "r²SCAN", "before_relaxation": {"source": "a calculated one from the Alexandria database", "space_group": "C2/m", "cell": {"a": 13.302, "b": 3.933, "c": 10.061, "beta": 123.68}, "sites": [["Ba", "4i", 0.2323, 0, 0.2949], ["Ba", "4i", 0.4104, 0, 0.1108], ["O", "2a", 0, 0, 0], ["O", "4i", 0.2089, 0, 0.8239], ["F", "4i", 0.3642, 0, 0.6179]]}}, "notes_on_the_results": {"notes": ["Through its 3 O and 3 F, Ba1 shares edges with 9 Ba, and corners with 4 Ba (Ba–F/O–Ba 145 to 180°). Through its 5 O and 1 F, Ba2 shares edges with 10 Ba, and corners with 5 Ba (Ba–F/O–Ba 145 to 180°).", "The relaxed crystal is itself among the listed phases, one from Alexandria.", "No moments survive from a start with parallel spins.", "The band gap is indirect, from the zone-boundary point k = (0.5, 0.5, −0.5) to Γ. The least direct gap lies at the zone-boundary point k = (1, 0, 0). Here k is in the reciprocal axes of the conventional cell."]}, "run_times": {"relaxation_and_ground_state": ["The learned potential PET-MAD, first guess at the structure, which DFT may not use (9 atoms): 11 s on 4 vCPUs (Intel Xeon).", "r²SCAN single point, 2 runs (9 atoms): 7 s (200 k-points) and 8 s (48 k-points, spin-polarised) on 4 vCPUs (AMD EPYC).", "r²SCAN relaxation (9 atoms, 48 k-points, 5 steps): 14 s on 4 vCPUs (Intel Xeon 6975P-C).", "r²SCAN single point with band energies, 2 runs (9 atoms, 48 k-points): 8 s (bands at 25 k-points) and 16 s (bands at 90 k-points) on 4 vCPUs (Intel Xeon).", "Together these used 4.3 vCPU-minutes."]}}